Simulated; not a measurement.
{"formula": "Co2TiSn", "space_group": "Fm-3m", "property": "relaxed structure and ground state", "method": {"name": "r²SCAN0", "program": "dft", "in_general": "The crystal is relaxed with density functional theory in a plane-wave PAW code, using r²SCAN0, a hybrid of r²SCAN with a quarter of exact exchange, with spin. DFT starts from a learned potential's guess (PET-MAD or PET-OMat) where that lies near the starting structure, and from the starting structure too where the guess goes far. A few collinear magnetic orders are tried wherever a moment survives, and the relaxation keeps the starting symmetry unless such an order lowers it. All this is at 0 K, for perfectly ordered crystals, without zero-point energy, spin–orbit coupling, a Hubbard U or long-range dispersion forces. Here r²SCAN relaxes each crystal first and searches its magnetic orders. r²SCAN0 then relaxes it again on a coarser k-mesh, and its energy is corrected to the usual mesh by the change that r²SCAN shows between the two. In HSE06, where we tested it, that leaves an error of about 2 meV per atom in an insulator, and up to 20 in a metal. Where both functionals give a crystal no moments and a gap of over 0.15 eV, and r²SCAN shows that the coarser mesh displaces its structure, that is corrected in the same way.", "caveats": ["In a magnetic alloy or element, r²SCAN0 has several states of the d orbitals, and one of lower symmetry may lie below this one. In our tests in HSE06 one did in four of eight such metals, by 0.04 to 0.21 eV per atom.", "The hcp Co that was compared keeps the crystal's symmetry. In our tests in HSE06, a state of its d orbitals with lower symmetry lay up to 0.11 eV per atom below that, though still above fcc Co."]}, "notes": ["In a magnetic alloy or element, r²SCAN0 has several states of the d orbitals, and one of lower symmetry may lie below this one. In our tests in HSE06 one did in four of eight such metals, by 0.04 to 0.21 eV per atom.", "r²SCAN0 began from r²SCAN's result, and ran on a coarser k-mesh. Its energy is corrected to the usual mesh by the change that r²SCAN shows between the two, which in a metal leaves it uncertain by 5 to 20 meV per atom.", "The hcp Co that was compared keeps the crystal's symmetry. In our tests in HSE06, a state of its d orbitals with lower symmetry lay up to 0.11 eV per atom below that, though still above fcc Co."], "values": {"volume_Å3_per_atom": 14.23, "density_g_per_cm3": 8.3, "band_gap_eV": 0.0, "magnetic_order": "ferrimagnetic", "net_spin_moment_μB_per_formula_unit": 2.04, "largest_atomic_spin_moment_μB": 1.7}, "structure": {"cell": {"a": 6.106}, "sites": [["Co", "8c", 0.25, 0.25, 0.25], ["Ti", "4a", 0, 0, 0], ["Sn", "4b", 0.5, 0.5, 0.5]], "relaxed_in": "r²SCAN0", "starting_structure": "a measured one from the Crystallography Open Database", "before_relaxation": {"space_group": "Fm-3m", "cell": {"a": 6.076}, "sites": [["Co", "8c", 0.25, 0.25, 0.25], ["Ti", "4a", 0, 0, 0], ["Sn", "4b", 0.5, 0.5, 0.5]]}}, "measured": ["Measured at an unlisted temperature: a = 6.076 Å (Journal of Magnetism and Magnetic Materials 30, 374, 1983; COD 1525529). The relaxed volume is 1.5% larger."], "notes_on_the_results": {"notes": ["Relaxed Co₂TiSn: space group Fm-3m, 4 atoms in the primitive cell, 14.23 Å³ per atom, 8.30 g/cm³", "Neighbours: Co has 4 Sn at 2.64 Å, 4 Ti at 2.64 Å and 6 Co at 3.05 Å. Ti has 8 Co at 2.64 Å and 6 Sn at 3.05 Å. Sn has 8 Co at 2.64 Å and 6 Ti at 3.05 Å.", "Formation energy: −0.453 eV per atom, from hcp Co (space group P6_3/mmc, antiferromagnetic in the lowest state that our search found in r²SCAN0, unlike the real metal), ω-Ti (space group P6/mmm; r²SCAN0 puts this form 25 meV per atom lower than hcp Ti) and grey Sn (space group Fd-3m).", "Magnetism: ferrimagnetic, with a net moment of 2.04 μB per formula unit (μ₀M = 0.418 T). The moments within atomic spheres, whose radii are about 0.4 of each atom's shortest bond and so grow with it, are Co 1.70, Ti −0.78 μB. This order is the lowest that a search in r²SCAN found from eight collinear starts. In r²SCAN itself, the best order with opposed spins lies 122 meV per Co above parallel spins.", "r²SCAN had relaxed the crystal to 13.88 Å³ per atom.", "Band gap (r²SCAN0): none, so it is a metal."]}, "run_times": {"this_calculation": ["r²SCAN single point, 15 runs: from 3 s (4 atoms, 8×8×8 k-mesh, light settings) to 16 s (8 atoms, 768 k-points, spin-polarised) on 4 vCPUs, summing to 1.9 min.", "r²SCAN single point, 2 runs (spin-polarised): 11 s (8 atoms, 864 k-points) and 12 s (16 atoms, 384 k-points) on 16 vCPUs (AMD EPYC).", "r²SCAN relaxation (4 atoms, 9×9×9 k-mesh, spin-polarised, 4 steps): 8 s on 4 vCPUs (AMD EPYC).", "r²SCAN relaxation, 5 runs (spin-polarised): from 18 s (8 atoms, 392 k-points, 5 steps) to 54 s (16 atoms, 243 k-points, 6 steps) on 16 vCPUs, summing to 2.4 min.", "r²SCAN single point (4 atoms, 8×8×8 k-mesh, spin-polarised, light settings): 4 s on 4 vCPUs (AMD EPYC).", "r²SCAN0 single point, 6 runs (spin-polarised): from 74 s (4 atoms, 432 k-points) to 9.9 min (8 atoms, 216 k-points) on 16 vCPUs, summing to 27 min.", "r²SCAN0 relaxation, 3 runs (spin-polarised): from 2.4 min (4 atoms, 432 k-points, 5 steps) to 11 min (8 atoms, 216 k-points, 4 steps) on 16 vCPUs (AMD EPYC), summing to 22 min.", "Together these used 14 vCPU-hours."]}}